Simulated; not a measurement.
{"formula": "AgBSe2", "space_group": "Pna2_1", "property": "relaxed structure and formation energy", "method": {"name": "r²SCAN", "program": "dft", "known_error": "On compounds other than oxides and halides in our tests, it missed measured formation enthalpies by 0.06 eV per atom and volumes by 1.6% on average. Its competing phases and elements may have used any of our builds. Put on one zero, their energies agreed within 0.13 meV per atom in nine of ten, but about one magnetic run in fifty ended in another state."}, "notes": ["A learned potential took the relaxation's first steps, and DFT finished it. No distortion of lower symmetry was looked for, except any that an order of spins or orbitals brings, so the crystal may be unstable against one.", "The hull is built from a list of measured and predicted phases of these elements, in the same method. Most of those were relaxed by a learned potential and then loosely by DFT, which in a few left the potential's cell as it was.", "In our tests the cohesive energies of 22 transition metals missed by 0.4 eV per atom on average, and a compound carries its elements' errors in proportion.", "A label such as Se1 counts that element's sites, in the structure's order.", "The formation energy is relative to fcc Ag, α-rhombohedral B and trigonal Se.", "r²SCAN puts Cu's and Ag's filled d levels too high, so such a compound's gap is typically 0.6 to 1.1 eV too narrow, and can close."], "structure": {"cell": {"a": 6.213, "b": 8.016, "c": 6.216}, "sites": [["Ag", "4a", 0.0788, 0.1184, 0], ["B", "4a", 0.0525, 0.6249, 0.006], ["Se", "4a", 0.0318, 0.5908, 0.6674], ["Se", "4a", 0.1209, 0.1633, 0.5877]], "relaxed_in": "r²SCAN", "before_relaxation": {"source": "a calculated one from the Alexandria database", "space_group": "Pna2_1", "cell": {"a": 6.267, "b": 8.047, "c": 6.276}, "sites": [["Ag", "4a", 0.0829, 0.1221, 0], ["B", "4a", 0.0527, 0.6253, 0.0086], ["Se", "4a", 0.0325, 0.5897, 0.6707], ["Se", "4a", 0.1199, 0.1613, 0.5876]]}}, "values": {"formation_energy_eV_per_atom": -0.111, "energy_above_hull_meV_per_atom": 71, "cohesive_energy_eV_per_atom": 3.64, "band_gap_eV": 2.14, "gap_is_direct": true, "least_direct_gap_eV": 2.14, "density_g_per_cm3": 5.94, "volume_Å3_per_atom": 19.35, "magnetic_order": "none", "dimensions_of_bonding": 3, "is_polar": true, "nearest_neighbours_Å": {"B–Se": 2.07, "Ag–Se": 2.6}, "neighbours": {"Ag": "4 Se (1 at 2.60, 1 at 2.63 and 2 at 2.64 Å) [AgSe₄ tetrahedron, angles 99 to 124°]", "B": "4 Se (2 at 2.07, 1 at 2.11 and 1 at 2.13 Å)", "Se1": "2 B at 2.07 and 2.13 Å (127° apart) and 2 Ag at 2.64 Å", "Se2": "2 B at 2.07 and 2.11 Å (124° apart) and 2 Ag at 2.60 and 2.63 Å"}, "shortest_distances_of_other_pairs_Å": {"Ag–Ag": 3.76}, "lowest_mixture_of_other_formulas": [{"formula": "Ag8BSe6", "space_group": "Pmn2_1", "share_of_atoms": 0.469, "formation_energy_eV_per_atom": -0.145, "structure_is_by_analogy": true}, {"formula": "BSe2", "space_group": "P2_1/c", "share_of_atoms": 0.281, "formation_energy_eV_per_atom": -0.194, "structure_is_from": "the Materials Project"}, {"formula": "BSe", "space_group": "C2/m", "share_of_atoms": 0.25, "formation_energy_eV_per_atom": -0.238, "structure_is_from": "our own calculations"}], "energy_above_that_mixture_meV_per_atom": 71}, "notes_on_the_results": {"notes": ["Through its 4 Se, Ag shares corners with 4 Ag (Ag–Se–Ag 91 to 92°) and 8 B. Through its 4 Se, B shares corners with 8 Ag and 4 B (B–Se–B 124 to 127°).", "Another structure of this formula, one built by analogy with a form of CuBSe₂, in space group I-42d, lies 17 meV per atom below the crystal. That structure has a formation energy of −0.129 eV per atom and 19.1 Å³ per atom, and is listed with 8 atoms in its primitive cell. On its own mesh of k-points, that structure's gap is 2.1 eV in r²SCAN.", "No moments survive from a start with parallel spins.", "The band gap is direct, at Γ."]}, "run_times": {"relaxation_and_ground_state": ["The learned potential PET-MAD, first guess at the structure, which DFT may not use (16 atoms): 13 s on 4 vCPUs (Intel Xeon).", "r²SCAN single point, 2 runs (16 atoms): 31 s (120 k-points) and 34 s (36 k-points, spin-polarised) on 4 vCPUs (Intel Xeon).", "r²SCAN relaxation (16 atoms, 36 k-points, 5 steps): 39 s on 4 vCPUs (Intel Xeon).", "r²SCAN single point with band energies (16 atoms, 36 k-points, bands at 72 k-points): 15 s on 16 vCPUs (Intel Xeon).", "r²SCAN single point with band energies (16 atoms, 36 k-points, bands at 4 k-points): 19 s on 4 vCPUs (Intel Xeon).", "Together these used 13 vCPU-minutes."]}}